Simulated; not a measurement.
{"material": "A free film of wurtzite (P6₃mc) AlN with (10-10) faces, 6 layers of cations thick, in a 2×1 cell, at its crystal's own lattice, with 3 × (HF taken up) on each face of the cell", "series": ["A free film of wurtzite (P6₃mc) AlN with (10-10) faces, 6 layers of cations thick, in a 2×1 cell, at its crystal's own lattice, with both faces ended alike. What changes is the ending.", "A free film of wurtzite (P6₃mc) AlN with (10-10) faces, 6 layers of cations thick, in a 2×1 cell, at its crystal's own lattice, with n × (HF taken up) on each face of the cell. What changes is the number n.", "A free film of a compound in the phase wurtzite (P6₃mc) with (10-10) faces, 6 layers of cations thick, in a 2×1 cell, at its crystal's own lattice, with 3 × (HF taken up) on each face of the cell. What changes is the compound."], "method": "Plane-wave PAW DFT in VASP 6.6.1, with static nuclei and a 600 eV cutoff, on a neutral periodic film of Al24N24F6H6 with 14 Å of vacuum and a dipole correction. It was cut from the crystal's r²SCAN+rVV10 structure (indexed on a cell of 3.102, 3.102 and 4.970 Å at 90.0°, 90.0° and 120.0°), with a face of 6.203 × 4.970 Å at 90.0°. Energies are on a 2×2 k-mesh that is shifted off Γ. Levels are on a 2×4 one with Γ, which can miss a band's edge, and so are HSE06's energies, as differences from r²SCAN+rVV10's. One-shot HSE06 is HSE06's energy and levels on r²SCAN+rVV10's orbitals, without self-consistency. There is no vibrational energy, substrate or electrode. The learned potential PET-MAD, with an electrostatic term of ours, relaxed 740 arrangements of a face on 2 cuts of the crystal, with the inside held, and then 63 whole films. It also relaxed 1 start made from the forms that like films take at another thickness or strain, in a smaller cell or in a like compound. With steps from PET-MAD, r²SCAN+rVV10 relaxed 5 structures, and this is the lowest that keeps the phase. The others ended +0.01, +0.04, +0.04 and +0.24 eV from it. No larger cell was searched, and no other phase unless this film or a like one fell into it. Its cations were cut only as they can be in the face's smallest cell. Every atom was free, with no symmetry. The other functionals' values are single points on that structure and on its crystal's. By our own marks, a film keeps its phase if at most a twentieth of its middle layers' bonds break, as few are new, and as vectors they lie within 0.28 Å of the crystal's on average. A bond that moves by over 1.2 Å counts as broken.", "known_errors": ["We have no measured energy for this sort of ending.", "The crystals' ionisation energies in HSE06, one-shot or self-consistent, against 9 from photoemission on oxides and GaN: 7% off on average (our mark is 10%), and 3 are too large in size; the changes between them are 71% off (mark 50%), and 24 of 27 go the right way. This missed our marks.", "A search with twice the effort, from another seed, found a lower form, by over 0.02 J/m², in 3 of 34 films with an ending or moved ions that keep their phase. The largest gain was 0.09 J/m², or 8% of their mean surface energy.", "The records give the forms so found, but a film with no such start may have missed as much.", "With hydrogen on the faces, the levels depend on which of several nearly tied arrangements is lowest. In 33 of our first 94 watered films with several forms, those within 0.1 eV of each other differed by over 0.5 eV in the vacuum's step, and by up to 1.9 eV, or 30% of an ionisation energy.", "In PBEsol, Quantum ESPRESSO's energies for each area differ from VASP's by 1.1% on average, in 82 of our bare films.", "On average over the 39 of our bare AlN films that had both, one-shot HSE06 differs from self-consistent HSE06 by 0.2% in the energy for each area, +0.12 eV (+1.9%) in the ionisation energy and +0.01 eV (+0.3%) in the gap."], "doubts": ["Some of these results are doubtful; see the notes after them."], "thickness_at_the_crystal's_density_nm": 1.61, "r²SCAN+rVV10_phase": "Of the 48 bonds that its middle has as cut, it has broken 0, and it has made 0 new. As vectors they lie 0.00 Å from the crystal's. The coordination there is 4.0. So it keeps its phase.", "energies": {"about": "The film's energy over that of its crystal and the gases, for the area of its two faces, so it's their mean. The cell takes up 6 HF, as free molecules at 0 K.", "surface_energy_J_per_m2": {"r²SCAN+rVV10": -1.52, "r²SCAN": -1.587, "PBEsol": -1.405, "LDA": -1.702, "one-shot HSE06": -1.404}, "the_compound's_usual_phase": "wurtzite (P6₃mc)", "the_film's_energy_over_that_phase's_crystal_and_the_gases_meV_per_cation": {"r²SCAN+rVV10": -243.7, "r²SCAN": -254.5, "PBEsol": -225.2, "LDA": -273.0, "one-shot HSE06": -225.1}, "coverage": "9.73 × (HF taken up) per nm²", "energy_of_the_change_from_the_bare_film_eV": {"for": "each (HF taken up)", "r²SCAN+rVV10": -2.67, "r²SCAN": -2.588, "PBEsol": -2.411, "LDA": -2.672, "one-shot HSE06": -2.417, "methods_agree_on_the_sign": "yes"}}, "r²SCAN+rVV10_stress": {"about": "The film's stress beyond its crystal's, as the mean of its two faces. It's positive where a face would shrink, and x is along the cell's first axis.", "surface_stress_N_per_m": {"xx": -0.63, "yy": -1.42, "xy": 0.0}}, "r²SCAN+rVV10_polarisation": {"cations'_mean_shift_against_the_anions_along_x_y_and_the_normal_A": {"in_the_crystal": [0.0, 0.588, 0.0], "in_the_film's_middle": [0.0, 0.588, 0.0]}, "about_that_shift": "The film's is the crystal's, plus the mean change in each middle cation's offset from the centre of the 5 anions that are its nearest in the unstrained crystal.", "that_shift_in_the_middle_along_the_crystal's_as_percent_of_it": 100}, "levels_eV": {"the_top's_vacuum_over_the_bottom's": {"r²SCAN+rVV10": 0.0, "r²SCAN": 0.0, "PBEsol": 0.0, "LDA": 0.0}, "about_the_edges": "Against the vacuum beside each face. The film's own edges are its last filled and first empty levels, wherever in the film they lie. The crystal's edges are those of the bulk, placed by the mean potential at the middle layers' cations, so they leave out surface states and confinement.", "the_film's_own_edges": {"r²SCAN+rVV10": {"top": {"ionisation_energy": 8.54, "electron_affinity": 3.39}, "bottom": {"ionisation_energy": 8.54, "electron_affinity": 3.39}, "gap": 5.15}, "one-shot HSE06": {"top": {"ionisation_energy": 9.12, "electron_affinity": 3.26}, "bottom": {"ionisation_energy": 9.12, "electron_affinity": 3.27}, "gap": 5.85}}, "the_crystal's_edges": {"r²SCAN+rVV10": {"top": {"ionisation_energy": 8.5, "electron_affinity": 3.59}, "bottom": {"ionisation_energy": 8.51, "electron_affinity": 3.59}, "gap": 4.92}, "one-shot HSE06": {"top": {"ionisation_energy": 9.07, "electron_affinity": 3.48}, "bottom": {"ionisation_energy": 9.08, "electron_affinity": 3.48}, "gap": 5.6}}, "change_in_the_crystal's_ionisation_energy_from_the_bare_film_as_the_faces'_mean": {"r²SCAN+rVV10": 2.26, "one-shot HSE06": 2.26, "methods_agree_on_the_sign": "yes"}}, "r²SCAN+rVV10_structure": {"about": "Coordinations are Hoppe's effective ones, with their weighted bond lengths. An anion's charge is Bader's, with its hydrogens'. A face's anions are those down to 1.2 Å under its outer layer of cations.", "space_group_within_0.05_A": "P2_1", "its_cut_leaves_two_like_faces": true, "the_crystal": {"coordination": 4.0, "bond_A": 1.888, "bader_charge_e": 2.42, "anions": ["4 N on 4 cations at 1.89 Å, -2.42 e"]}, "layers_of_cations_from_the_top": {"coordination": [3.9, 4.0, 4.0, 4.0, 4.0, 3.9], "bond_A": [1.844, 1.888, 1.888, 1.888, 1.888, 1.844], "bader_charge_e": [2.43, 2.42, 2.42, 2.42, 2.42, 2.43]}, "spacings_between_them_A": [2.687, 2.687, 2.687, 2.687, 2.687], "their_changes_from_the_crystal's_percent": [0.0, 0.0, 0.0, 0.0, 0.0], "each_face's_anions_and_any_foreign_ones_inside": {"top": ["2 F on 1 cation at 1.67 Å, -0.86 e", "1 FH on 0 cations, -0.01 e", "2 N on 4 cations at 1.88 Å, -2.41 e", "2 NH on 3 cations at 1.88 Å, -1.60 e"], "bottom": ["2 F on 1 cation at 1.67 Å, -0.86 e", "1 FH on 0 cations, -0.01 e", "2 N on 4 cations at 1.88 Å, -2.41 e", "2 NH on 3 cations at 1.88 Å, -1.60 e"]}, "cell_A": [[6.203, 0.0, 0.0], [0.0, 4.97, 0.0], [0.0, 0.0, 33.2]], "fractional_positions": {"F": "0.7788 0.9789 0.7891; 0.9912 0.3906 0.7637; 0.5028 0.3837 0.7634; 0.4994 0.8820 0.2367; 0.0092 0.8899 0.2363; 0.2204 0.4780 0.2109", "H": "0.8148 0.1624 0.7886; 0.5087 0.9396 0.7437; 0.9910 0.9300 0.7436; 0.0079 0.4293 0.2565; 0.4906 0.4389 0.2564; 0.1835 0.6611 0.2114", "Al": "0.5006 0.4938 0.7160; 0.9993 0.4937 0.7156; 0.2510 0.0009 0.6891; 0.7502 0.9999 0.6887; 0.2500 0.4958 0.6350; 0.7498 0.4955 0.6348; 0.0003 0.9955 0.6080; 0.4998 0.9955 0.6079; 0.9999 0.4951 0.5540; 0.4996 0.4951 0.5540; 0.7498 0.9950 0.5271; 0.2497 0.9951 0.5270; 0.7494 0.4949 0.4731; 0.2494 0.4949 0.4730; 0.4995 0.9948 0.4461; 0.9993 0.9948 0.4461; 0.4994 0.4951 0.3921; 0.9989 0.4950 0.3921; 0.2494 0.9949 0.3653; 0.7492 0.9953 0.3651; 0.2490 0.4991 0.3113; 0.7482 0.5002 0.3110; 0.0001 0.9929 0.2845; 0.4990 0.9930 0.2840", "N": "0.5007 0.8731 0.7144; 0.0009 0.8722 0.7139; 0.2501 0.3782 0.6889; 0.7499 0.3773 0.6885; 0.2502 0.8778 0.6352; 0.7499 0.8773 0.6350; 0.0002 0.3773 0.6079; 0.4997 0.3772 0.6079; 0.9999 0.8768 0.5541; 0.4996 0.8768 0.5540; 0.7497 0.3767 0.5270; 0.2497 0.3767 0.5270; 0.7494 0.8766 0.4731; 0.2494 0.8766 0.4731; 0.4995 0.3766 0.4461; 0.9992 0.3766 0.4460; 0.4995 0.8768 0.3922; 0.9990 0.8768 0.3922; 0.2493 0.3767 0.3651; 0.7489 0.3772 0.3648; 0.2496 0.8765 0.3115; 0.7494 0.8775 0.3112; 0.9983 0.3714 0.2861; 0.4985 0.3723 0.2857"}}, "notes_on_the_results": {"doubts": ["Some of its molecules are on no cation, and can turn at little cost, so its levels and the vacuum's step are those of just one of many nearly tied arrangements."]}, "run_times": ["a crystal's r²SCAN+rVV10 relaxation in VASP, with steps from PET-MAD (4 atoms): 162 s on 8 vCPUs (AMD EPYC).", "a search of the faces with the learned potential PET-MAD, 7 runs (24 to 60 atoms): 114 to 333 s each on 16 vCPUs (AMD EPYC, Intel Xeon).", "a film's r²SCAN+rVV10 relaxation in VASP, with steps from PET-MAD, 6 runs (24 to 60 atoms): 207 to 990 s each on 16 vCPUs (AMD EPYC).", "relaxations with the learned potential PET-MAD, 5 runs (24 to 60 atoms): 24 to 50 s each on 8 vCPUs (AMD EPYC).", "a film's single points in VASP, in r²SCAN+rVV10, r²SCAN, PBEsol and the LDA, with Bader's charges by critic2, 2 runs (24 to 60 atoms): 264 to 1,111 s each on 16 vCPUs (AMD EPYC).", "a film's one-shot HSE06 single point in VASP, after one in r²SCAN+rVV10, 2 runs (24 to 60 atoms): 206 to 627 s each on 16 vCPUs (AMD EPYC, Intel Xeon).", "a crystal's single points in VASP, in r²SCAN+rVV10, r²SCAN, PBEsol and the LDA, with Bader's charges by critic2, 3 runs (4 to 8 atoms): 93 to 229 s each on 8 vCPUs (AMD EPYC).", "a crystal's one-shot HSE06 single point in VASP, after one in r²SCAN+rVV10, 3 runs (4 to 8 atoms): 56 to 110 s each on 8 vCPUs (AMD EPYC).", "a film's HSE06 single point in VASP, after one in r²SCAN+rVV10 (24 atoms): 991 s on 32 vCPUs (AMD EPYC).", "a crystal's HSE06 single point in VASP, after one in r²SCAN+rVV10 (4 atoms): 214 s on 16 vCPUs (AMD EPYC).", "a molecule's r²SCAN+rVV10 relaxation in VASP, and its single points in the other functionals (2 atoms): 496 s on 16 vCPUs (AMD EPYC)."]}